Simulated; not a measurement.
{"formula": "CaSe", "space_group": "Fm-3m", "property": "the optical frequencies, with the atoms that move in each", "method": {"name": "lattice dynamics at Γ, starting from the crystal as relaxed in r²SCAN+D3", "program": "our DFT code", "run_in": "r²SCAN+D3", "as_run": ["Our DFT code calculated the vibrations at Γ by perturbation theory in r²SCAN+D3, for the relaxed crystal."], "in_general": "The harmonic frequencies at the zone centre of the primitive cell are calculated in the ground state's own method and magnetic order, for a metal or an insulator. They leave out the longitudinal shift, anharmonicity and the rest of the zone, so they can't show that a crystal is stable. Against 15 or more crystals' measurements, r²SCAN's and HSE06's highest frequency was typically 2 or 3% off, more if soft. Our DFT code gives the force constants, or VASP the forces on displaced atoms, from which our own scripts take them. The scripts impose the crystal's symmetry and the acoustic sum rule, and find the modes."}, "notes": ["Our DFT code calculated the vibrations at Γ by perturbation theory in r²SCAN+D3, for the relaxed crystal."], "values": {"lowest_optical_vibration_at_Γ_in_cm⁻¹": 187, "highest_vibration_at_Γ_without_the_longitudinal_shift_in_cm⁻¹": 187}, "structure": {"cell": {"a": 5.896}, "sites": [["Ca", "4a", 0, 0, 0], ["Se", "4b", 0.5, 0.5, 0.5]], "relaxed_in": "r²SCAN+D3", "starting_structure": "a measured one from the Crystallography Open Database"}, "notes_on_the_results": {"notes": ["Optical vibrations at Γ in cm⁻¹: 187 (×3). Its kinetic energy is 66% Ca and 34% Se. In a polar crystal these are the transverse frequencies.", "Each element's frequency in cm⁻¹, if one of its atoms moved in every primitive cell, all in step, with the other atoms held, as a root mean square over sites and directions: Ca 152 and Se 109. The root mean square of all the frequencies at Γ, with the three acoustic ones as zero, is 132 cm⁻¹."]}, "run_times": {"this_calculation": ["Our DFT code, r²SCAN+D3 DFPT Γ-point phonons with their ground state (2 atoms, 6×6×6 k-mesh): 7 s on 4 vCPUs (Intel Xeon)."]}}